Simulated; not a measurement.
{"formula": "TiCoNi", "space_group": "P-3m1", "property": "relaxed structure and formation energy", "method": {"name": "r²SCAN", "program": "dft", "known_error": "On magnetic metals in our tests, it missed measured formation enthalpies by 0.08 eV per atom and volumes by 2% on average. Its competing phases and elements may have used any of our builds. Put on one zero, their energies agreed within 0.13 meV per atom in nine of ten, but about one magnetic run in fifty ended in another state."}, "notes": ["A learned potential took the relaxation's first steps, and DFT finished it. No distortion of lower symmetry was looked for, except any that an order of spins or orbitals brings, so the crystal may be unstable against one.", "The hull is built from a list of measured and predicted phases of these elements, in the same method. Most of those were relaxed by a learned potential and then loosely by DFT, which in a few left the potential's cell as it was.", "In our tests the cohesive energies of 22 transition metals missed by 0.4 eV per atom on average, and a compound carries its elements' errors in proportion.", "The states at the Fermi level are averaged over about 0.1 eV.", "A label such as Ni1 counts that element's sites, in the structure's order.", "The formation energy is relative to ω-Ti (lower in r²SCAN than its usual form), ferromagnetic fcc Co (lower in r²SCAN than its usual form) and ferromagnetic fcc Ni.", "Our list of phases has no other structure of this formula, so none was compared.", "r²SCAN puts the magnetic metals Cr, Fe and Co too low in energy beside many of their compounds, so one that has been made can seem unstable, most of all where that element is among its competing phases. In our tests, the formation energies of CoSb, Co₂P, Zr₂Co, HfCo₂, FeGe, FeSi and Cr₃Si lay about 0.1 to 0.2 eV per atom above measured ones, but those of Pt's alloys with Cr or Fe (CrPt₃, FePt, FePt₃ and Fe₃Pt) lay about as far below.", "r²SCAN can give a metal moments that are too large, or that the real one lacks, and can choose the wrong order."], "values": {"formation_energy_eV_per_atom": -0.25, "energy_above_hull_meV_per_atom": 138, "cohesive_energy_eV_per_atom": 4.94, "band_gap_eV": 0.0, "states_at_fermi_level_per_eV_per_atom": 0.62, "unenhanced_sommerfeld_coefficient_mJ_per_K2_per_mol_of_atoms": 1.46, "density_g_per_cm3": 7.49, "volume_Å3_per_atom": 12.22, "magnetic_order": "ferromagnetic", "kind_of_order_is_decided_in_this_method": true, "net_moment_μB_per_formula_unit": 1.15, "dimensions_of_bonding": 3, "is_polar": false, "nearest_neighbours_Å": {"Ti–Co": 2.43, "Ni–Ni": 2.49}, "neighbours": {"Ti": "5 Co (3 at 2.43, 1 at 2.45 and 1 at 2.52 Å), 6 Ni (3 at 2.59 and 3 at 2.79 Å) and 3 Ti at 3.15 Å", "Co": "5 Ti (3 at 2.43, 1 at 2.45 and 1 at 2.52 Å) and 6 Ni (3 at 2.58 and 3 at 2.81 Å)", "Ni1": "2 Ni at 2.49 Å, 6 Ti at 2.59 Å and 6 Co at 2.81 Å", "Ni2": "2 Ni at 2.49 Å, 6 Co at 2.58 Å and 6 Ti at 2.79 Å"}, "shortest_distances_of_other_pairs_Å": {"Co–Co": 3.11}, "lowest_mixture_of_other_formulas": [{"formula": "TiCo", "space_group": "Pm-3m", "share_of_atoms": 0.444, "formation_energy_eV_per_atom": -0.408, "structure_is_from": "the Materials Project"}, {"formula": "TiNi3", "space_group": "P6_3/mmc", "share_of_atoms": 0.444, "formation_energy_eV_per_atom": -0.465, "structure_is_from": "the Materials Project"}, {"formula": "Co", "share_of_atoms": 0.111}], "energy_above_that_mixture_meV_per_atom": 138}, "structure": {"cell": {"a": 4.127, "c": 4.971}, "sites": [["Ti", "2d", "1/3", "2/3", 0.2065], ["Co", "2d", "1/3", "2/3", 0.7004], ["Ni", "1a", 0, 0, 0], ["Ni", "1b", 0, 0, 0.5]], "relaxed_in": "r²SCAN", "before_relaxation": {"source": "a calculated one from the Alexandria database", "space_group": "P6_3/mmc", "cell": {"a": 4.13, "c": 4.964}, "sites": [["Ti", "2c", "1/3", "2/3", 0.25], ["Co", "2d", "1/3", "2/3", 0.75], ["Ni", "2a", 0, 0, 0]]}}, "notes_on_the_results": {"notes": ["The crystal's relaxation began in space group P6_3/mmc with 6 atoms in the primitive cell, and didn't keep that symmetry."]}, "run_times": {"relaxation_and_ground_state": ["The learned potential PET-OMat, first guess at the structure, which DFT may not use (6 atoms): 8 s on 4 vCPUs (Intel Xeon).", "r²SCAN single point, 11 runs: from 7 s (6 atoms, 800 k-points, light settings) to 38 s (12 atoms, 400 k-points, spin-polarised, light settings) on 4 vCPUs (Intel Xeon), summing to 4.2 min.", "r²SCAN single point, 5 runs (12 atoms, spin-polarised): from 14 s to 25 s (both of those: 400 k-points, light settings) on 16 vCPUs, summing to 99 s.", "r²SCAN relaxation (6 atoms, 648 k-points, spin-polarised, 5 steps): 22 s on 4 vCPUs (Intel Xeon).", "r²SCAN relaxation, 2 runs (12 atoms, spin-polarised): 20 s (324 k-points, 7 steps) and 32 s (243 k-points, 6 steps) on 16 vCPUs.", "r²SCAN single point with band energies (6 atoms, 1,152 k-points, bands at 330 k-points, spin-polarised): 15 s on 16 vCPUs (Intel Xeon).", "Together these used 63 vCPU-minutes."]}}